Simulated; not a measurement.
{"formula": "C16H16Cl2N4", "space_group": "P-1", "property": "Bader charges", "method": {"name": "r²SCAN+rVV10, with Bader's analysis of the density", "program": "our DFT code", "known_error": "In our tests on over 100 crystals, our DFT code's and VASP's mean charges of an element differed by 0.01 e in the median, and by about 0.3 e at most, in perchlorates, where our DFT code's match a calculation with all the electrons."}, "notes": ["Sites are numbered by element in the order of the structure's list, and are given only where an element's atoms differ by 0.05 e or more.", "A Bader charge is not an oxidation state: in a salt it's usually smaller, and in an alloy it also counts how the atoms share the space.", "Our own script averages the atoms' charges, and gives any maximum of the density on a bond between two like atoms of a non-metal or metalloid to those atoms.", "The remaining notes are on the crystal's structure and ground state.", "In a crystal of molecules, the gap in r²SCAN+rVV10 was typically 35 to 45% narrower than by G₀W₀ in our tests."], "values": {"mean_charges_e": {"C": 0.28, "H": 0.07, "N": -1.25, "Cl": -0.25}, "charges_of_unlike_sites_e": {"C1": -0.03, "C2": -0.02, "C3": 0.38, "C4": -0.03, "C5": 0.02, "C6": 0.06, "C7": 0.39, "C8": 0.88, "C9": -0.01, "C10": 0.56, "C11": 0.07, "C12": 0.53, "C13": 0.92, "C14": 0.02, "C15": 0.64, "C16": 0.03, "H1": 0.02, "H2": 0.01, "H3": 0.01, "H4": 0.01, "H5": -0.01, "H6": 0.0, "H7": 0.02, "H8": 0.01, "H9": 0.07, "H10": 0.04, "H11": 0.11, "H12": 0.39, "H13": 0.07, "H14": 0.1, "H15": 0.1, "H16": 0.13, "N1": -1.15, "N2": -1.37, "N3": -1.26, "N4": -1.22}, "mean_basin_volumes_Å3": {"C": 9.3, "H": 6.7, "N": 14.4, "Cl": 30.5}}, "structure": {"cell": {"a": 7.855, "b": 9.768, "c": 11.427, "alpha": 92.73, "beta": 101.86, "gamma": 113.54}, "sites": [["C", "2i", 0.0259, 0.283, 0.1997], ["C", "2i", 0.0217, 0.0447, 0.2726], ["C", "2i", 0.028, 0.8221, 0.7059], ["C", "2i", 0.0809, 0.2659, 0.4195], ["C", "2i", 0.2531, 0.4728, 0.9715], ["C", "2i", 0.2715, 0.5114, 0.8581], ["C", "2i", 0.2974, 0.8738, 0.4647], ["C", "2i", 0.317, 0.7978, 0.6712], ["C", "2i", 0.3556, 0.5811, 0.0725], ["C", "2i", 0.3348, 0.8461, 0.357], ["C", "2i", 0.3899, 0.6568, 0.8411], ["C", "2i", 0.3903, 0.6982, 0.7193], ["C", "2i", 0.4186, 0.6956, 0.5371], ["C", "2i", 0.4777, 0.7259, 0.0608], ["C", "2i", 0.4495, 0.6733, 0.4222], ["C", "2i", 0.4937, 0.7609, 0.9463], ["H", "2i", -0.0054, 0.6148, 0.7814], ["H", "2i", 0.0226, 0.0336, 0.663], ["H", "2i", 0.0363, 0.3547, 0.4413], ["H", "2i", 0.0508, 0.0174, 0.8185], ["H", "2i", 0.0635, 0.1927, 0.4895], ["H", "2i", 0.0607, 0.7737, 0.8909], ["H", "2i", 0.1769, 0.3163, 0.2013], ["H", "2i", 0.1759, 0.0852, 0.2824], ["H", "2i", 0.1582, 0.3593, 0.9795], ["H", "2i", 0.2325, 0.3204, 0.4212], ["H", "2i", 0.2418, 0.9543, 0.486], ["H", "2i", 0.3107, 0.9344, 0.8027], ["H", "2i", 0.3052, 0.9059, 0.2836], ["H", "2i", 0.3424, 0.5553, 0.162], ["H", "2i", 0.4418, 0.1916, 0.8591], ["H", "2i", 0.493, 0.4078, 0.5962], ["N", "2i", 0.2394, 0.8877, 0.7159], ["N", "2i", 0.3377, 0.7962, 0.5547], ["N", "2i", 0.4089, 0.7462, 0.3344], ["N", "2i", 0.4529, 0.6367, 0.6374], ["Cl", "2i", 0.134, 0.3754, 0.7337], ["Cl", "2i", 0.3472, 0.0574, 0.0656]], "relaxed_in": "r²SCAN+rVV10", "starting_structure": "a measured one from the Crystallography Open Database"}, "ground_state": {"method": "r²SCAN+rVV10", "program": "our DFT code", "energy_above_hull_meV_per_atom": 271, "magnetic_order": "none"}, "notes_on_the_results": {"notes": ["The basins leave out 4% of the cell, where the density is under 0.001 electrons per bohr³.", "The remaining notes are on the crystal's structure and ground state.", "Its volume ends 7% smaller than in the measured structure from which it began. The calculation leaves out thermal and zero-point expansion."]}, "run_times": {"this_property": ["Our DFT code, r²SCAN+rVV10 single point with Bader charges (76 atoms, 60 k-points): 34 s on 16 vCPUs (AMD EPYC)."]}}